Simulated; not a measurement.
{"title": "Surface group's replacement, on GaN(10-10), with one NH₂ on each top Ga and one H on each top N: H₂O₂ replaces a surface NH₂ with OOH, releasing NH₃", "sort": "surface group's replacement", "process": "Steps of this sort occur in a surface's treatment before or during atomic layer deposition. These molecules and this surface are one of many combinations that were calculated for comparison, and need not be a working process.", "equation": "NH₂* + H₂O₂ → OOH* + NH₃", "notation": "A star marks what is bound to the surface.", "surface": "GaN(10-10), with one NH₂ on each top Ga and one H on each top N", "molecules": ["H₂O₂, hydrogen peroxide", "NH₃, ammonia"], "series": [{"series": "on several surfaces: H₂O₂ replaces a surface NH₂ with OOH, releasing NH₃", "what_changes": "the surface", "here": "GaN(10-10), with one NH₂ on each top Ga and one H on each top N"}, {"series": "on GaN(10-10), with one NH₂ on each top Ga and one H on each top N: HY replaces a surface NH₂ with Y, releasing NH₃", "what_changes": "the molecule HY", "here": "H₂O₂"}], "method": {"slab": "The slab was cut from the bulk crystal, with 4 bilayers and the same ending on its back. That and the lowest 2 bilayers are held. The best arrangements from annealing with the learned potential PET-MAD-S were at most 0.01 eV lower in DFT. The cell has r²SCAN+rVV10's own lattice constants. For this record DFT relaxed all but the 72 held atoms of the slab's 144 (Ga₄₈N₆₀H₃₆), in a periodic cell of 10.85 by 10.35 Å at 118° (0.99 nm²) that is 30 Å high. Any DFT that went into making the slab beforehand, as for its lattice constants, was done in our DFT code, another plane-wave PAW code.", "dft": "Plane-wave PAW DFT in VASP 6.6.1, with a cutoff of 500 eV, the Γ point alone, Gaussian smearing of 0.01 eV and a dipole correction. Each gas is one molecule in a box, at the same cutoff. The PAW datasets are VASP's Ga_d, H_GW, N_GW_new and O_GW_new, whose projectors are applied in real space on slabs. Structures were converged on r²SCAN+rVV10's own forces, to 0.03 eV/Å unless a doubt says otherwise, by our optimiser, in which a learned potential only chooses the next point. Each energy is then a single point from a fresh start, with its total moment held at a whole number. Where a closed shell on a slab had orbitals that polarise easily, or a narrow gap, a start with opposed moments was tried too, and a triplet if that won, if the gap was narrow or, in r²SCAN+rVV10, if one atom had filled and empty levels close together. A molecule with a small gap was tried at other total moments. Other methods began from r²SCAN+rVV10's moments, and on a slab kept an open shell's total. The lowest state is given, and that search can miss a lower one. The values in HSE06-D3(BJ), rev-vdW-DF2 and RPBE are such single points on r²SCAN+rVV10's structures, and not those methods' own minima or saddles. RPBE has no dispersion term, so can put a state that dispersion binds, as it does a large adsorbed molecule, far too high. Short launches in RPBE start each run, seed its spins, and print the charges of r²SCAN+rVV10's orbitals, which they then hold still. Their energies and forces, of which VASP can warn, aren't used.", "search": "Paths were searched with the potential PET-MAD (PET-MAD-S 1.6, learned from r²SCAN without spin), with D3(BJ) added. From 2 choices of reacting atoms it relaxed 192 poses with the bonds half made, tried to climb from 34 of them to saddles, and drove the bonds from 20 other starts, and found 22 paths, repeats included. The choices were of these sorts: in place of an NH₂ bonded to one Ga, with the molecule's hydrogen going straight to the NH₂; in place of an NH₂ bonded to one Ga, with the molecule's proton passed on by an NH₂ bonded to one Ga. A second learned potential made 158 further searches for saddles and relaxed 200 poses of the adsorbed gas. The path that is given began as the second potential's proposal. 6 of the lowest paths were then tried in DFT. The record gives one that runs downhill from the gas if there is one, and otherwise the lowest, preferring those without side reactions. Each saddle has a negative curvature in DFT, and was followed down on both sides. A lower path, or another reaction altogether, may exist. Any barrier between the gas and the path's start wasn't searched for in DFT.", "zero_point_terms": "They are harmonic, from the vibrations of 16 atoms at and around the reacting bonds, with all the others held. Each is for r²SCAN+rVV10's own states, and needn't suit a method whose value is between others. DFT's are from central differences of 0.03 Å, which soften the turning of an X–H, so that a free H₂'s or HF's reads up to about 200i cm⁻¹. "}, "known_errors": ["This sort of step hasn't been checked against measurements. Where 17 of our saddles' energies from the gas were set against experiments, mostly for small molecules on silicon and metals, r²SCAN+rVV10 was off by 0.38 eV on average (70% of their mean size), and too low in 16. On the same structures the error was 0.30 eV (55%) in rev-vdW-DF2, 0.28 eV (51%) in RPBE. These checks, and any counts of repeated searches, are from calculations in our DFT code, another code. On our DFT code's structures for 81 cases, VASP's barriers and energies differed from that code's by a mean 0.016 eV in r²SCAN+rVV10 (1.4% of their mean size), by 0.009 eV or less in HSE06-D3(BJ) and RPBE (under 1%), and by 0.031 eV in rev-vdW-DF2 (3%). In the 38 quickest of 64 cases that were repeated whole, r²SCAN+rVV10's values differed by a median 0.013 eV (1%). But three of those searches ended with another path or site, and had values up to fourfold, or 1.5 eV, apart.", "In 97 random steps of this kind, searched with one potential, a second search with twice the tries found a path more than 0.1 eV lower, or one with no barrier, in 16, where barriers averaged 0.9 eV. Three slower ones hadn't ended, and neither search can find a mechanism that wasn't among its routes.", "In our DFT code, a finer k-mesh moved barriers and reaction energies by under 0.01 eV on average (under 1%), and by 0.17 eV at most.", "Energies are electronic ones, extrapolated to no smearing, with no zero-point, thermal or entropy terms and no spin–orbit coupling. They hold for this slab and coverage, and the slab's size wasn't varied for this case."], "doubts": ["Some of these results are doubtful; see the notes after them."], "reacting_bonds": {"site_and_mechanism": "in place of an NH₂ bonded to one Ga, with the molecule's proton passed on by an NH₂ bonded to one Ga", "bonds_to_form": ["Ga89–O145", "H147–N100", "H102–N109"], "bonds_to_break": ["O145–H147", "N100–H102"], "bonds_free_to_break_or_stay": ["Ga89–N109"]}, "outcome": "Two saddles were found on the path.", "values": [{"quantity": "barrier", "definition": "The energy of saddle 2 less that of the path's start. It's the path's largest rise from a minimum to a later saddle.", "eV": {"r²SCAN+rVV10": 0.77, "HSE06-D3(BJ)": 0.92, "rev-vdW-DF2": 0.8, "RPBE": 1.0}, "agreement": "The slab's 3 methods with dispersion span 0.15 eV, or 19% of r²SCAN+rVV10's value.", "zero_point_term_to_add_eV": {"r²SCAN+rVV10": 0.03}}, {"quantity": "saddle's energy from the gas", "definition": "The energy of saddle 2 less that of the reactants apart. It's negative where the saddle lies below the gas's level.", "eV": {"r²SCAN+rVV10": -0.14, "HSE06-D3(BJ)": 0.08, "rev-vdW-DF2": -0.02, "RPBE": 0.75}, "agreement": "The slab's 3 methods with dispersion disagree on the sign, and span 0.22 eV, or 157% of r²SCAN+rVV10's value. RPBE, without dispersion, has the opposite sign to r²SCAN+rVV10.", "zero_point_term_to_add_eV": {"r²SCAN+rVV10": 0.11}}, {"quantity": "reverse barrier", "definition": "The energy of saddle 1 less that of intermediate 1. It's the largest such rise on the way back from the path's end.", "eV": {"r²SCAN+rVV10": 0.31, "HSE06-D3(BJ)": 0.31, "rev-vdW-DF2": 0.29, "RPBE": 0.31}, "agreement": "The slab's 3 methods with dispersion span 0.02 eV, or 6% of r²SCAN+rVV10's value.", "zero_point_term_to_add_eV": {"r²SCAN+rVV10": -0.11}}, {"quantity": "adsorption energy", "definition": "The energy of the path's start less that of the reactants apart. It's negative where the gas binds, before it reacts. Only places near the reacting sites were searched.", "eV": {"r²SCAN+rVV10": -0.91, "HSE06-D3(BJ)": -0.84, "rev-vdW-DF2": -0.82, "RPBE": -0.25}, "agreement": "The slab's 3 methods with dispersion agree on the sign, and span 0.09 eV, or 10% of r²SCAN+rVV10's value. RPBE, without dispersion, has the same sign as r²SCAN+rVV10.", "zero_point_term_to_add_eV": {"r²SCAN+rVV10": 0.08}}, {"quantity": "reaction energy", "definition": "The energy of the products apart less that of the reactants apart. It's negative where the step releases energy. The surface after was relaxed from this path's end, and may not be in its lowest form.", "eV": {"r²SCAN+rVV10": -0.54, "HSE06-D3(BJ)": -0.43, "rev-vdW-DF2": -0.52, "RPBE": -0.45}, "agreement": "The slab's 3 methods with dispersion agree on the sign, and span 0.11 eV, or 20% of r²SCAN+rVV10's value. RPBE, without dispersion, has the same sign as r²SCAN+rVV10.", "zero_point_term_to_add_eV": {"r²SCAN+rVV10": -0.04}}, {"quantity": "reaction energy to the lowest product found", "definition": "The same equation's energy, to the lowest product of a separate search over sites and conformers, which a learned potential proposed and DFT relaxed. No path to that product was calculated. This case's series take this value. Its route or site, before it relaxed: in place of an NH₂ bonded to one Ga, with the molecule's hydrogen going straight to the NH₂. In it Ga89 is bonded to O145, N83, N80 and N95; O145 is bonded to O146 and Ga89.", "eV": {"r²SCAN+rVV10": -0.81, "HSE06-D3(BJ)": -0.69, "rev-vdW-DF2": -0.78, "RPBE": -0.65}, "agreement": "The slab's 3 methods with dispersion agree on the sign, and span 0.12 eV, or 15% of r²SCAN+rVV10's value. RPBE, without dispersion, has the same sign as r²SCAN+rVV10."}, {"quantity": "reaction energy before anything leaves", "definition": "The energy of the path's end less that of the reactants apart.", "eV": {"r²SCAN+rVV10": -0.14, "HSE06-D3(BJ)": 0.09, "rev-vdW-DF2": -0.01, "RPBE": 0.76}, "agreement": "The slab's 3 methods with dispersion disagree on the sign, and span 0.23 eV, or 164% of r²SCAN+rVV10's value. RPBE, without dispersion, has the opposite sign to r²SCAN+rVV10.", "zero_point_term_to_add_eV": {"r²SCAN+rVV10": 0.12}}, {"quantity": "desorption energy of what leaves", "definition": "The energy of the products apart less that of the path's end. It includes the surface's relaxation afterwards, and no barrier to it was searched for.", "eV": {"r²SCAN+rVV10": -0.4, "HSE06-D3(BJ)": -0.52, "rev-vdW-DF2": -0.51, "RPBE": -1.21}, "agreement": "The slab's 3 methods with dispersion agree on the sign, and span 0.12 eV, or 30% of r²SCAN+rVV10's value. RPBE, without dispersion, has the same sign as r²SCAN+rVV10.", "zero_point_term_to_add_eV": {"r²SCAN+rVV10": -0.16}}], "rate_constants": {"about": "log₁₀ of rates in s⁻¹ over one saddle at one site, by harmonic transition-state theory. Each takes its method's energies, and r²SCAN+rVV10's quantum vibrations of the atoms that the zero-point terms cover, with those under 50 cm⁻¹ raised to that. The spread is that of the methods with dispersion. It isn't the whole error, since tunnelling, other paths, anharmonic motion and the other atoms' entropy are left out. None is given where a barrier is too low for the theory, or from a molecule that the method binds by under 3kT. They haven't been checked against measurements, and aren't rates of growth or etching.", "tables": [{"of": "From the gas over saddle 2. It's for a free site and an ideal gas at 1 Torr, and holds while adsorbed molecules mostly desorb again. None is given where they would mostly fill the site.", "rates": [{"celsius": 100, "log10_per_second": {"r²SCAN+rVV10": 1.0, "HSE06-D3(BJ)": -1.9, "rev-vdW-DF2": -0.5, "RPBE": -10.9}, "spread_in_decades": 2.9}, {"celsius": 200, "log10_per_second": {"r²SCAN+rVV10": 0.9, "HSE06-D3(BJ)": -1.4, "rev-vdW-DF2": -0.3, "RPBE": -8.5}, "spread_in_decades": 2.3}, {"celsius": 300, "log10_per_second": {"r²SCAN+rVV10": 0.8, "HSE06-D3(BJ)": -1.1, "rev-vdW-DF2": -0.2, "RPBE": -7.0}, "spread_in_decades": 1.9}, {"celsius": 400, "log10_per_second": {"r²SCAN+rVV10": 0.8, "HSE06-D3(BJ)": -0.9, "rev-vdW-DF2": -0.1, "RPBE": -5.8}, "spread_in_decades": 1.7}]}, {"of": "From the path's start over saddle 2. The molecule can desorb instead, so this doesn't rank gases by how readily they react.", "rates": [{"celsius": 100, "log10_per_second": {"r²SCAN+rVV10": 1.4, "HSE06-D3(BJ)": -0.6, "rev-vdW-DF2": 1.0, "RPBE": -1.8}, "spread_in_decades": 2.0}, {"celsius": 200, "log10_per_second": {"r²SCAN+rVV10": 3.7, "HSE06-D3(BJ)": 2.1, "rev-vdW-DF2": 3.4, "RPBE": 1.2}, "spread_in_decades": 1.6}, {"celsius": 300, "log10_per_second": {"r²SCAN+rVV10": 5.2, "HSE06-D3(BJ)": 3.9, "rev-vdW-DF2": 4.9, "RPBE": 3.1}, "spread_in_decades": 1.3}, {"celsius": 400, "log10_per_second": {"r²SCAN+rVV10": 6.2, "HSE06-D3(BJ)": 5.1, "rev-vdW-DF2": 6.0, "RPBE": null}, "spread_in_decades": 1.1}]}]}, "notes": ["Where two minima follow each other on the path, the saddle between them wasn't located. They can differ in conformation or in bonding.", "HSE06-D3(BJ)'s exact exchange is on VASP's coarser grid (PRECFOCK = Fast). "], "states": {"about": "All of these are r²SCAN+rVV10's, unless a key names another method. An atom's number is its place in the cell, and a bonded neighbour is any atom within about 1.3 times the sum of the covalent radii, which at a saddle can be a mere contact. Energies count from the surface before the step, with any arriving gas far away. An imaginary wavenumber is from DFT's curvature along a direction that the optimiser's model gave, so its size is roughly a lower limit. Stiff vibrations are the harmonic ones above 1300 cm⁻¹, of the atoms around the reacting bonds alone. A slab's gap and edges are those of the whole thin slab at its k-points, surface states and underside included, so they aren't the material's own. Where a molecule has no bound empty level, its LUMO is a state of its box. The dipole is the whole cell's, and is positive where its positive end is on top. Bader's charges are from VASP's smooth valence density, in basins that critic2 found, and in tests lay up to 0.23 e from those of our DFT code (about 6% of Si's, and 10% of H's). ", "in_order": [{"state": "the surface before the step", "is": "a minimum", "lengths_Å": {"H102–N109": 2.25, "N100–H102": 1.02, "Ga89–N109": 1.89}, "stiff_vibrations_per_cm": [1562, 1585, 3329, 3395, 3404, 3513, 3514], "bonded_neighbours_Å": {"Ga89": "N109 1.89, N83 1.95, N80 1.96, N95 1.96", "N100": "H101 1.02, H102 1.02, Ga86 1.89", "H102": "N100 1.02", "N109": "H110 1.02, H111 1.02, Ga89 1.89"}, "bader_charges_e": {"Ga89": 1.64, "N100": -1.42, "H102": 0.44, "N109": -1.42}, "gap_eV": {"r²SCAN+rVV10": 2.56, "HSE06-D3(BJ)": 3.57}, "band_edges_from_the_vacuum_eV": {"r²SCAN+rVV10": {"highest_filled": -5.08, "lowest_empty": -2.52}, "HSE06-D3(BJ)": {"highest_filled": -5.72, "lowest_empty": -2.15}}, "dipole_e_Å": 0.31}, {"state": "the arriving gas", "is": "a molecule of H₂O₂", "lengths_Å": {"O145–H147": 0.97}, "stiff_vibrations_per_cm": [1327, 1430, 3727, 3729], "bonded_neighbours_Å": {"O145": "H147 0.97, O146 1.45", "H147": "O145 0.97"}, "bader_charges_e": {"O145": -0.61, "H147": 0.61}, "homo_lumo_gap_eV": {"r²SCAN+rVV10": 5.93, "HSE06-D3(BJ)": 7.35}}, {"state": "the path's start", "is": "a minimum", "energy_eV": -0.91, "lengths_Å": {"Ga89–O145": 4.35, "H147–N100": 1.7, "H102–N109": 2.27, "O145–H147": 1.02, "N100–H102": 1.02, "Ga89–N109": 1.88}, "bonded_neighbours_Å": {"Ga89": "N109 1.88, N83 1.95, N80 1.96, N95 1.96", "N100": "H101 1.02, H102 1.02, Ga86 1.90", "H102": "N100 1.02", "N109": "H111 1.02, H110 1.02, Ga89 1.88", "O145": "H147 1.02, O146 1.46", "H147": "O145 1.02"}, "bader_charges_e": {"Ga89": 1.64, "N100": -1.42, "H102": 0.45, "N109": -1.41, "O145": -0.7, "H147": 0.64, "sum over the atoms from the gas": -0.11}, "gap_eV": {"r²SCAN+rVV10": 2.57, "HSE06-D3(BJ)": 3.58}, "dipole_e_Å": -0.02}, {"state": "saddle 1", "is": "a saddle", "energy_eV": -0.22, "lengths_Å": {"Ga89–O145": 3.44, "H147–N100": 1.04, "H102–N109": 1.32, "O145–H147": 1.91, "N100–H102": 1.3, "Ga89–N109": 1.93}, "angles_deg": {"H147–O145–Ga89": 79, "N109–Ga89–O145": 60, "O145–H147–N100": 140, "H102–N100–H147": 94, "N100–H102–N109": 158, "Ga89–N109–H102": 103}, "imaginary_wavenumber_per_cm": 1053, "bonded_neighbours_Å": {"Ga89": "N95 1.93, N109 1.93, N83 1.93, N80 1.95", "N100": "H101 1.02, H147 1.04, H102 1.30, Ga86 1.94", "H102": "N100 1.30, N109 1.32", "N109": "H111 1.02, H110 1.03, H102 1.32, Ga89 1.93", "O145": "O146 1.48", "H147": "N100 1.04"}, "bader_charges_e": {"Ga89": 1.64, "N100": -1.4, "H102": 0.51, "N109": -1.4, "O145": -0.69, "H147": 0.51}, "gap_eV": {"r²SCAN+rVV10": 1.31, "HSE06-D3(BJ)": 2.55}, "dipole_e_Å": 0.01}, {"state": "intermediate 1", "is": "a minimum", "energy_eV": -0.52, "lengths_Å": {"Ga89–O145": 3.33, "H147–N100": 1.03, "H102–N109": 1.03, "O145–H147": 2.26, "N100–H102": 2.11, "Ga89–N109": 1.99}, "bonded_neighbours_Å": {"Ga89": "N95 1.91, N80 1.92, N83 1.93, N109 1.99", "N100": "H101 1.02, H147 1.03, Ga86 1.89", "H102": "N109 1.03", "N109": "H111 1.02, H102 1.03, H110 1.05, Ga89 1.99", "O145": "O146 1.48", "H147": "N100 1.03"}, "bader_charges_e": {"Ga89": 1.64, "N100": -1.43, "H102": 0.5, "N109": -1.41, "O145": -0.68, "H147": 0.46}, "gap_eV": {"r²SCAN+rVV10": 1.51, "HSE06-D3(BJ)": 2.73}, "dipole_e_Å": 0.02}, {"state": "intermediate 2", "is": "a minimum", "energy_eV": -0.37, "lengths_Å": {"Ga89–O145": 3.28, "H147–N100": 1.03, "H102–N109": 1.03, "O145–H147": 2.0, "N100–H102": 2.14, "Ga89–N109": 1.98}}, {"state": "saddle 2", "is": "a saddle", "energy_eV": -0.14, "lengths_Å": {"Ga89–O145": 2.29, "H147–N100": 1.02, "H102–N109": 1.02, "O145–H147": 1.95, "N100–H102": 2.93, "Ga89–N109": 2.04}, "angles_deg": {"H147–O145–Ga89": 103, "N109–Ga89–O145": 73, "O145–H147–N100": 130, "H102–N100–H147": 56, "N100–H102–N109": 125, "Ga89–N109–H102": 110}, "bonded_neighbours_Å": {"Ga89": "N95 1.94, N80 1.95, N109 2.04, N83 2.06, O145 2.29", "N100": "H101 1.02, H147 1.02, Ga86 1.89", "H102": "N109 1.02", "N109": "H102 1.02, H111 1.03, H110 1.03, Ga89 2.04", "O145": "O146 1.48, Ga89 2.29", "H147": "N100 1.02"}, "bader_charges_e": {"Ga89": 1.7, "N100": -1.41, "H102": 0.46, "N109": -1.37, "O145": -0.67, "H147": 0.46}, "gap_eV": {"r²SCAN+rVV10": 2.01, "HSE06-D3(BJ)": 3.22}, "dipole_e_Å": 0.21}, {"state": "the path's end", "is": "a minimum", "energy_eV": -0.14, "lengths_Å": {"Ga89–O145": 2.17, "H147–N100": 1.02, "H102–N109": 1.02, "O145–H147": 1.96, "N100–H102": 3.01, "Ga89–N109": 2.08}, "bonded_neighbours_Å": {"Ga89": "N95 1.95, N80 1.96, N83 2.08, N109 2.08, O145 2.17", "N100": "H101 1.02, H147 1.02, Ga86 1.89", "H102": "N109 1.02", "N109": "H102 1.02, H110 1.03, H111 1.03, Ga89 2.08", "O145": "O146 1.48, Ga89 2.17", "H147": "N100 1.02"}, "bader_charges_e": {"Ga89": 1.72, "N100": -1.4, "H102": 0.46, "N109": -1.36, "O145": -0.67, "H147": 0.45}, "gap_eV": {"r²SCAN+rVV10": 2.24, "HSE06-D3(BJ)": 3.45}, "dipole_e_Å": 0.26}, {"state": "the surface after the step", "is": "a minimum", "lengths_Å": {"Ga89–O145": 1.88, "H147–N100": 1.02, "O145–H147": 2.1}, "stiff_vibrations_per_cm": [1312, 1574, 3340, 3395, 3512, 3709], "bonded_neighbours_Å": {"Ga89": "O145 1.88, N83 1.93, N80 1.93, N95 1.93", "N100": "H101 1.02, H147 1.02, Ga86 1.89", "O145": "O146 1.47, Ga89 1.88", "H147": "N100 1.02"}, "bader_charges_e": {"Ga89": 1.69, "N100": -1.41, "O145": -0.65, "H147": 0.45}, "gap_eV": {"r²SCAN+rVV10": 2.56, "HSE06-D3(BJ)": 3.58}, "band_edges_from_the_vacuum_eV": {"r²SCAN+rVV10": {"highest_filled": -5.18, "lowest_empty": -2.62}, "HSE06-D3(BJ)": {"highest_filled": -5.84, "lowest_empty": -2.27}}, "dipole_e_Å": 0.25}, {"state": "the leaving gas", "is": "a molecule of NH₃", "lengths_Å": {"H102–N109": 1.01}, "stiff_vibrations_per_cm": [1663, 1666, 3450, 3571, 3574], "bonded_neighbours_Å": {"H102": "N109 1.01", "N109": "H111 1.01, H102 1.01, H110 1.01"}, "bader_charges_e": {"H102": 0.41, "N109": -1.23}, "homo_lumo_gap_eV": {"r²SCAN+rVV10": 6.21, "HSE06-D3(BJ)": 6.76}}]}, "structures": {"about": "Positions in Å of the reacting groups and the atoms that hold them, with the vacuum along +z. The slab is periodic in its plane, so two bonded atoms may be printed a cell apart. The minima and saddles are r²SCAN+rVV10's.", "the path's start": "N80 9.90 1.71 16.62; N83 7.11 0.19 16.63; Ga86 11.01 3.00 17.57; Ga89 8.23 1.47 17.60; N95 7.30 3.19 17.48; N100 11.13 2.62 19.43; H101 12.09 2.60 19.77; H102 10.67 1.75 19.67; N109 8.61 0.85 19.34; H110 8.49 1.58 20.03; H111 7.99 0.09 19.61; O145 9.47 4.52 20.44; O146 8.21 3.78 20.43; H147 10.12 3.78 20.16; H148 7.56 4.47 20.14", "saddle 1": "N80 9.92 1.71 16.60; N83 7.12 0.20 16.63; Ga86 11.00 3.01 17.55; Ga89 8.22 1.51 17.54; N95 7.29 3.20 17.44; N100 10.89 2.50 19.41; H101 11.76 2.33 19.91; H102 9.91 1.64 19.48; N109 8.68 1.19 19.39; H110 8.18 1.89 19.97; H111 8.43 0.27 19.75; O145 8.68 4.17 19.66; O146 7.75 3.61 20.66; H147 10.35 3.26 19.85; H148 6.94 4.10 20.43", "saddle 2": "N80 9.91 1.71 16.68; N83 7.16 0.26 16.69; Ga86 11.05 2.99 17.62; Ga89 8.27 1.64 17.73; N95 7.21 3.23 17.38; N100 11.46 2.23 19.31; H101 12.27 2.69 19.72; H102 9.21 0.43 19.81; N109 8.26 0.56 19.47; H110 7.85 1.27 20.10; H111 7.67 -0.28 19.52; O145 8.87 3.07 19.41; O146 7.68 3.05 20.29; H147 10.66 2.46 19.91; H148 7.21 3.89 20.06", "the path's end": "N80 9.91 1.71 16.69; N83 7.16 0.26 16.69; Ga86 11.06 2.99 17.63; Ga89 8.27 1.64 17.77; N95 7.21 3.23 17.38; N100 11.49 2.24 19.31; H101 12.28 2.73 19.72; H102 9.21 0.34 19.81; N109 8.26 0.47 19.48; H110 7.84 1.14 20.13; H111 7.69 -0.39 19.51; O145 8.86 2.95 19.39; O146 7.66 2.97 20.26; H147 10.68 2.42 19.91; H148 7.24 3.84 20.04"}, "notes_on_the_results": {"doubts": ["The products apart lie below the path's end, so the surface or the molecule has rearranged, and the desorption energy is no plain binding energy."]}, "run_times": ["search for the step's paths with the learned potential PET-MAD and D3(BJ) (148 atoms): 6,298 s on 16 vCPUs (AMD EPYC).", "first guesses at the step's saddles with the learned potential PET-MAD and D3(BJ) (148 atoms): 663 s on 16 vCPUs (AMD EPYC).", "searches for saddles and their ends with a learned potential, and not DFT, 3 runs (148 atoms): 34 to 419 s each on one shared H100.", "turning groups about their bonds, with no energies: 4 s on 4 vCPUs (AMD EPYC).", "relaxations with a learned potential, and not DFT, 2 runs (144 to 148 atoms): 32 to 66 s each on one shared H100.", "checks of the proposed structures with the learned potential PET-MAD and D3(BJ), 2 runs (148 atoms): 33 to 291 s each on 8 vCPUs (AMD EPYC).", "r²SCAN+rVV10 relaxation in VASP, with the learned potential PET-MAD choosing the steps, 11 runs (144 to 148 atoms): 459 to 3,908 s each on 32 vCPUs (AMD EPYC, Intel Xeon).", "r²SCAN+rVV10 single point in VASP, after a rough start in RPBE, 17 runs (144 to 148 atoms): 399 to 933 s each on 32 vCPUs (AMD EPYC, Intel Xeon).", "r²SCAN+rVV10 relaxation of a molecule in VASP, with the learned potential PET-MAD choosing the steps, 2 runs (4 atoms): 191 to 213 s each on 8 vCPUs (AMD EPYC, Intel Xeon).", "r²SCAN+rVV10 single point of a molecule in VASP, after a rough start in RPBE, 2 runs (4 atoms): 111 to 128 s each on 8 vCPUs (AMD EPYC).", "r²SCAN+rVV10 search for saddles and their ends in VASP, with the learned potential PET-MAD choosing the steps (148 atoms): 13,221 s on 32 vCPUs (Intel Xeon).", "search for the lowest product with the learned potential PET-MAD and D3(BJ) (148 atoms): 354 s on 16 vCPUs (Intel Xeon).", "rev-vdW-DF2 single point in VASP, after a rough start in RPBE, 8 runs (144 to 148 atoms): 302 to 540 s each on 16 vCPUs (AMD EPYC, Intel Xeon).", "RPBE single point in VASP, after a rough start in RPBE, 8 runs (144 to 148 atoms): 260 to 823 s each on 16 vCPUs (AMD EPYC, Intel Xeon).", "HSE06-D3(BJ) single point in VASP, after a rough start in RPBE, 8 runs (144 to 148 atoms): 498 to 989 s each on 32 vCPUs (AMD EPYC, Intel Xeon).", "rev-vdW-DF2 single point of a molecule in VASP, after a rough start in RPBE, 2 runs (4 atoms): 38 to 50 s each on 8 vCPUs (AMD EPYC, Intel Xeon).", "RPBE single point of a molecule in VASP, after a rough start in RPBE, 2 runs (4 atoms): 16 to 18 s each on 8 vCPUs (AMD EPYC, Intel Xeon).", "HSE06-D3(BJ) single point of a molecule in VASP, after a rough start in RPBE, 2 runs (4 atoms): 27 to 28 s each on 8 vCPUs (AMD EPYC, Intel Xeon).", "r²SCAN+rVV10 force constants by finite differences in VASP, 7 runs (144 to 148 atoms): 7,436 to 28,404 s each on 32 vCPUs (AMD EPYC, Intel Xeon).", "r²SCAN+rVV10 force constants by finite differences in VASP, 2 runs (4 atoms): 717 to 756 s each on 8 vCPUs (AMD EPYC)."]}